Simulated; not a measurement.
{"material": "amorphous P₂O₅ on monolayer MoSe₂", "family": "amorphous insulators on monolayer channels", "design": {"channel": "MoSe2", "host": "P", "guest": null, "share": 0.5, "nitrogen": 0}, "what": "one periodic stack of amorphous P₂O₅ and monolayer MoSe₂, with two interfaces", "formula": "Mo12H8O99P38Se24", "method": "A stack is periodic, with one perfect trigonal prismatic sheet of 12 formula units between the two faces of a film of the insulator. The film was melted and quenched alone by the learned potential PET-MAD, with every mass set to 25 u, and four hydrogens on each face, which extra anions balance (two H₂O in an oxide). Restraints kept it within 21 Å, the anions apart, and each hydrogen on an anion near its face. That potential, with D3's dispersion, laid the sheet on the film and set the stack's height. Then r²SCAN+rVV10 relaxed its atoms for up to about eight steps at Γ, and r²SCAN at one other k-point lined up the sheet and the film's middle by the potentials at their atoms. The insulator's edges are medians over 6 cells of the glass alone, which PET-MAD quenched and r²SCAN relaxed. They are from PBE0 with 1/ε∞ of exact exchange, in one snapshot of PET-MAD's zero-point and 300 K vibrations. The sheet is cut from the 2H crystal, as r²SCAN+rVV10 relaxes that. Its edges are the free sheet's in HSE06, each moved as spin–orbit coupling moves r²SCAN's. The code is our DFT code, but for the crystal, the spin–orbit shifts and the glass's ε∞, which are VASP's.", "check_against_measurements": {"summary": "This method failed its check, against 20 barriers for holes by photoemission on MoS₂ and WS₂ of one or more layers. A change of insulator was 1.31 eV off (root mean square), where 0.5 was allowed and predicting no change gives 1.28. The values were 1.0 eV off, and the worst, one each of TiO₂ and ZnO, 2.5 eV. Three changes of channel on silica were 0.95 eV off, against 0.57. Six conduction edges by internal photoemission were from 0.4 eV too low to 1.4 eV too high. These figures are from before hydrogen was tethered to the anions in the melt. The channel's gap, which the barrier for electrons subtracts, is unchecked, as are the density, the permittivity and the bonds.", "properties": {}}, "caveats": ["The barriers rest on the dipoles of the film's faces, which the potential and the assumed amount of hydrogen set, and the standard errors leave that out. The potential feels no long-range field, and nothing keeps a film unpolarised. So a stack's barriers are for the film's middle, between faces whose own can differ by 2 eV. An insulator that is grown on a sheet may meet it quite differently, and its screening of the sheet's gap isn't included.", "A stack has a gap if r²SCAN gives it over 0.3 eV at its one k-point. The others are averaged in, and the mean is unsound if they are the majority.", "By our own rule, a cell is partly crystallised if its cations' strongest Bragg peak is over half a perfect crystal's. Glassy ones have 0.15 to 0.4 of it, and some lie between.", "The hybrid's gaps of these glasses can miss those of real films by about 2 eV either way. Silica's is 9.9 eV against a measured 8.9 (Afanas'ev and Stesmans, 2000).", "The quick quench leaves defects in some films, such as molecules of water, or silicon with under four anions."], "this_stack": {"electron_barrier_ev": 2.482, "hole_barrier_ev": 4.627, "r2scan_gap_at_one_k_point_ev": 2.002}, "mean_of_all_stacks": {"electron_barrier_ev": 2.018, "hole_barrier_ev": 5.092, "percent_with_a_gap": 81.25}, "partly_crystallised": false, "strongest_bragg_peak_of_the_cations": 0.186, "closest_pair_across_without_hydrogen": {"atoms": "Se–O", "angstrom": 3.16}, "hydrogens_on_no_anion": 0, "oxygens_with_two_or_more_hydrogens": 0, "quench_ps": 14.7, "structure_from_learned_potential": {"lattice_angstrom": [[11.46, 0.0, 0.0], [-5.73, 9.924, 0.0], [0.0, 0.0, 27.511]], "sites_fractional": [["Mo", 0.1587, 0.6683, 0.0538], ["Se", 0.8269, 0.3372, 0.9927], ["Se", 0.8241, 0.337, 0.1132], ["Mo", 0.3252, 0.0026, 0.0533], ["Se", 0.993, 0.6684, 0.9928], ["Se", 0.9919, 0.6692, 0.1132], ["Mo", 0.159, 0.1686, 0.0542], ["Se", 0.8255, 0.8362, 0.9932], ["Se", 0.826, 0.8355, 0.1134], ["Mo", 0.3246, 0.5014, 0.0541], ["Se", 0.9917, 0.1694, 0.9952], ["Se", 0.992, 0.169, 0.1145], ["Mo", 0.4925, 0.8366, 0.054], ["Se", 0.1581, 0.5014, 0.9936], ["Se", 0.159, 0.5024, 0.1144], ["Mo", 0.4919, 0.3362, 0.0533], ["Se", 0.1589, 0.0031, 0.9929], ["Se", 0.1583, 0.0007, 0.1132], ["Mo", 0.6596, 0.6691, 0.0536], ["Se", 0.3242, 0.3353, 0.9936], ["Se", 0.3256, 0.3352, 0.1141], ["Mo", 0.8251, 0.0022, 0.0539], ["Se", 0.4914, 0.6695, 0.9945], ["Se", 0.4927, 0.6693, 0.1138], ["Mo", 0.6592, 0.1709, 0.0527], ["Se", 0.3255, 0.8353, 0.9945], ["Se", 0.3255, 0.8364, 0.1141], ["Mo", 0.8254, 0.5029, 0.053], ["Se", 0.4917, 0.1697, 0.9928], ["Se", 0.4922, 0.1696, 0.1133], ["Mo", 0.9922, 0.8353, 0.0528], ["Se", 0.6587, 0.503, 0.993], ["Se", 0.6585, 0.5023, 0.1134], ["Mo", 0.9916, 0.3365, 0.0542], ["Se", 0.6594, 0.0029, 0.9931], ["Se", 0.6585, 0.005, 0.1128], ["O", 0.176, 0.1174, 0.2166], ["O", 0.6715, 0.2172, 0.3752], ["P", 0.5107, 0.7969, 0.6832], ["O", 0.032, 0.8204, 0.6475], ["O", 0.2407, 0.5527, 0.8137], ["O", 0.2846, 0.2783, 0.5481], ["O", 0.3954, 0.4588, 0.2892], ["O", 0.7088, 0.0871, 0.7826], ["P", 0.8282, 0.5621, 0.3971], ["P", 0.5748, 0.8563, 0.2581], ["O", 0.2084, 0.4394, 0.5662], ["O", 0.5029, 0.2772, 0.3959], ["P", 0.4161, 0.0343, 0.5851], ["O", 0.5958, 0.8589, 0.3966], ["O", 0.125, 0.362, 0.7314], ["O", 0.5007, 0.078, 0.6286], ["P", 0.8509, 0.8834, 0.8183], ["P", 0.2396, 0.6568, 0.4406], ["P", 0.232, 0.8279, 0.8705], ["O", 0.3238, 0.1252, 0.7657], ["O", 0.0969, 0.5021, 0.4255], ["O", 0.2371, 0.9985, 0.6935], ["P", 0.6556, 0.4579, 0.7691], ["P", 0.5195, 0.5465, 0.6969], ["O", 0.3034, 0.1787, 0.3019], ["O", 0.5298, 0.8173, 0.6315], ["O", 0.5464, 0.1579, 0.7895], ["O", 0.112, 0.5025, 0.3324], ["O", 0.4374, 0.4414, 0.4277], ["O", 0.5767, 0.9185, 0.7195], ["O", 0.3294, 0.0316, 0.2555], ["P", 0.2137, 0.0739, 0.2603], ["P", 0.1769, 0.8959, 0.6469], ["P", 0.2193, 0.6731, 0.6785], ["O", 0.8026, 0.086, 0.3662], ["P", 0.5589, 0.7037, 0.8329], ["O", 0.4202, 0.2632, 0.4804], ["P", 0.2165, 0.3391, 0.7029], ["O", 0.6923, 0.36, 0.7435], ["O", 0.5907, 0.4832, 0.5559], ["P", 0.3, 0.6849, 0.8351], ["O", 0.1634, 0.1999, 0.8137], ["P", 0.3186, 0.1672, 0.5236], ["P", 0.698, 0.228, 0.7684], ["O", 0.6953, 0.8403, 0.8321], ["O", 0.3507, 0.5992, 0.4289], ["O", 0.9903, 0.7546, 0.2299], ["O", 0.7841, 0.4713, 0.4381], ["O", 0.8954, 0.8509, 0.8676], ["O", 0.6802, 0.9097, 0.2163], ["O", 0.2548, 0.9829, 0.6034], ["O", 0.0912, 0.9513, 0.2881], ["O", 0.7931, 0.1785, 0.2129], ["O", 0.3632, 0.657, 0.3269], ["O", 0.9985, 0.3686, 0.6218], ["O", 0.5058, 0.3569, 0.7898], ["P", 0.0375, 0.1775, 0.8345], ["P", 0.6468, 0.5785, 0.604], ["O", 0.2366, 0.3934, 0.4806], ["O", 0.9072, 0.0405, 0.8174], ["O", 0.4425, 0.2477, 0.6867], ["P", 0.791, 0.2027, 0.3543], ["O", 0.6404, 0.6936, 0.3473], ["O", 0.2155, 0.3622, 0.6462], ["P", 0.9547, 0.8431, 0.2628], ["P", 0.4408, 0.2038, 0.803], ["P", 0.1737, 0.3137, 0.5321], ["P", 0.316, 0.1485, 0.7086], ["O", 0.2564, 0.7072, 0.8893], ["O", 0.7879, 0.2376, 0.2999], ["O", 0.9357, 0.4108, 0.2397], ["O", 0.4755, 0.8992, 0.2572], ["O", 0.6677, 0.8982, 0.3049], ["P", 0.7232, 0.0533, 0.7279], ["O", 0.8335, 0.0413, 0.7084], ["P", 0.3851, 0.2779, 0.4267], ["O", 0.035, 0.2113, 0.5265], ["O", 0.5253, 0.6106, 0.7927], ["P", 0.3726, 0.5043, 0.4606], ["O", 0.1869, 0.7377, 0.2962], ["P", 0.1427, 0.4337, 0.6183], ["O", 0.0998, 0.8135, 0.8785], ["O", 0.8659, 0.8282, 0.773], ["P", 0.6793, 0.8527, 0.3587], ["P", 0.898, 0.3212, 0.8535], ["P", 0.7911, 0.7213, 0.3539], ["O", 0.5144, 0.6954, 0.254], ["O", 0.4634, 0.5736, 0.5059], ["O", 0.028, 0.168, 0.8916], ["O", 0.0001, 0.2384, 0.2693], ["O", 0.2014, 0.0475, 0.5062], ["O", 0.7064, 0.656, 0.482], ["O", 0.8024, 0.32, 0.8068], ["O", 0.2071, 0.1979, 0.7067], ["O", 0.7088, 0.1834, 0.7131], ["O", 0.954, 0.5637, 0.3687], ["O", 0.2302, 0.5876, 0.6336], ["O", 0.4243, 0.1739, 0.5596], ["O", 0.5486, 0.6328, 0.8828], ["P", 0.3881, 0.5793, 0.2816], ["P", 0.4285, 0.1509, 0.292], ["O", 0.1046, 0.6059, 0.7101], ["O", 0.6235, 0.5205, 0.7209], ["O", 0.4104, 0.945, 0.5463], ["O", 0.8181, 0.2045, 0.8867], ["O", 0.253, 0.5675, 0.257], ["O", 0.6436, 0.6963, 0.5711], ["O", 0.397, 0.1731, 0.8535], ["O", 0.2527, 0.8098, 0.6543], ["O", 0.881, 0.7219, 0.4], ["P", 0.8919, 0.2617, 0.2546], ["O", 0.2499, 0.7392, 0.3984], ["O", 0.9171, 0.3294, 0.3785], ["O", 0.5636, 0.6964, 0.7035], ["O", 0.4734, 0.0533, 0.4309], ["O", 0.3554, 0.9569, 0.8896], ["O", 0.9947, 0.2845, 0.8211], ["O", 0.2503, 0.1989, 0.4078], ["P", 0.2239, 0.6362, 0.3037], ["O", 0.8837, 0.9026, 0.2383], ["O", 0.4608, 0.766, 0.8382], ["O", 0.3618, 0.718, 0.7046], ["O", 0.5185, 0.5237, 0.6402], ["O", 0.8751, 0.7417, 0.3051], ["P", 0.5161, 0.1437, 0.3902], ["O", 0.7318, 0.5512, 0.3544], ["O", 0.2665, 0.7985, 0.8156], ["O", 0.7445, 0.5548, 0.8042], ["O", 0.2327, 0.6649, 0.4928], ["O", 0.555, 0.2592, 0.2739], ["O", 0.4376, 0.0797, 0.3404], ["O", 0.7684, 0.6029, 0.6279], ["O", 0.831, 0.8808, 0.3633], ["O", 0.3762, 0.4503, 0.7147], ["P", 0.0235, 0.4797, 0.3779], ["P", 0.6128, 0.6097, 0.5222], ["O", 0.9689, 0.4604, 0.8709], ["H", 0.986, 0.7677, 0.1951], ["H", 0.7541, 0.08, 0.2135], ["H", 0.7636, 0.9007, 0.2234], ["H", 0.8603, 0.4201, 0.2289], ["H", 0.5595, 0.686, 0.9116], ["H", 0.9428, 0.168, 0.8998], ["H", 0.3698, 0.0471, 0.8764], ["H", 0.9692, 0.8296, 0.8666]]}, "structure_after_r2scan": {"lattice_angstrom": [[11.46, 0.0, 0.0], [-5.73, 9.924, 0.0], [0.0, 0.0, 27.511]], "sites_fractional": [["Mo", 0.0854, 0.6576, 0.0535], ["Se", 0.7523, 0.3259, 0.9922], ["Se", 0.7522, 0.3269, 0.113], ["Mo", 0.2516, 0.9918, 0.0532], ["Se", 0.9196, 0.6582, 0.9924], ["Se", 0.9189, 0.6592, 0.1136], ["Mo", 0.0856, 0.158, 0.0527], ["Se", 0.7526, 0.826, 0.9924], ["Se", 0.7524, 0.8252, 0.1127], ["Mo", 0.2517, 0.4914, 0.0526], ["Se", 0.9188, 0.1594, 0.9928], ["Se", 0.9192, 0.1584, 0.113], ["Mo", 0.4192, 0.8255, 0.0532], ["Se", 0.085, 0.4919, 0.9922], ["Se", 0.0863, 0.4911, 0.1135], ["Mo", 0.4184, 0.3253, 0.0529], ["Se", 0.0862, 0.9918, 0.992], ["Se", 0.0846, 0.9913, 0.1132], ["Mo", 0.5852, 0.6579, 0.0526], ["Se", 0.2518, 0.3249, 0.992], ["Se", 0.2517, 0.3251, 0.1132], ["Mo", 0.7516, 0.9925, 0.0528], ["Se", 0.4186, 0.6587, 0.9924], ["Se", 0.4186, 0.6576, 0.1131], ["Mo", 0.5854, 0.1591, 0.0529], ["Se", 0.2509, 0.824, 0.9936], ["Se", 0.2525, 0.8253, 0.1138], ["Mo", 0.7518, 0.4924, 0.0529], ["Se", 0.4183, 0.1582, 0.9926], ["Se", 0.4186, 0.159, 0.1135], ["Mo", 0.9198, 0.8256, 0.0525], ["Se", 0.5852, 0.4908, 0.9923], ["Se", 0.5848, 0.4919, 0.1134], ["Mo", 0.919, 0.326, 0.0529], ["Se", 0.5851, 0.9924, 0.9924], ["Se", 0.5853, 0.9927, 0.1133], ["O", 0.1821, 0.1293, 0.2166], ["O", 0.698, 0.2626, 0.371], ["P", 0.5045, 0.7722, 0.6846], ["O", 0.0407, 0.8057, 0.6478], ["O", 0.2721, 0.538, 0.814], ["O", 0.2847, 0.282, 0.5532], ["O", 0.405, 0.4897, 0.2663], ["O", 0.7246, 0.0684, 0.7748], ["P", 0.8678, 0.5838, 0.4056], ["P", 0.6026, 0.89, 0.259], ["O", 0.2059, 0.4408, 0.5723], ["O", 0.5298, 0.298, 0.4077], ["P", 0.419, 0.0196, 0.5825], ["O", 0.6231, 0.8663, 0.3956], ["O", 0.146, 0.3618, 0.7353], ["O", 0.4941, 0.048, 0.628], ["P", 0.8674, 0.8606, 0.8054], ["P", 0.2762, 0.6716, 0.4436], ["P", 0.2546, 0.813, 0.8675], ["O", 0.3464, 0.1119, 0.7572], ["O", 0.145, 0.5108, 0.4237], ["O", 0.2505, 0.0123, 0.6796], ["P", 0.6761, 0.4429, 0.7716], ["P", 0.5431, 0.5457, 0.7041], ["O", 0.3073, 0.203, 0.3027], ["O", 0.5085, 0.7684, 0.6322], ["O", 0.5655, 0.1424, 0.7856], ["O", 0.1339, 0.5258, 0.331], ["O", 0.4656, 0.4519, 0.4428], ["O", 0.5674, 0.9074, 0.7133], ["O", 0.3546, 0.069, 0.2573], ["P", 0.2267, 0.0942, 0.2604], ["P", 0.1857, 0.8791, 0.6459], ["P", 0.2153, 0.6596, 0.6888], ["O", 0.8004, 0.1127, 0.3481], ["P", 0.5916, 0.6974, 0.836], ["O", 0.4262, 0.254, 0.4903], ["P", 0.2423, 0.3456, 0.7073], ["O", 0.71, 0.3488, 0.7414], ["O", 0.61, 0.4808, 0.562], ["P", 0.3267, 0.6689, 0.8361], ["O", 0.1898, 0.1874, 0.818], ["P", 0.3116, 0.1635, 0.5314], ["P", 0.7161, 0.2139, 0.7635], ["O", 0.7205, 0.8361, 0.8236], ["O", 0.3966, 0.6241, 0.4395], ["O", 0.0264, 0.7728, 0.2307], ["O", 0.8251, 0.4964, 0.4474], ["O", 0.9136, 0.8252, 0.8533], ["O", 0.7164, 0.9551, 0.2206], ["O", 0.2533, 0.9211, 0.5959], ["O", 0.1098, 0.9661, 0.2884], ["O", 0.7898, 0.2166, 0.2153], ["O", 0.3836, 0.6749, 0.3189], ["O", 0.0042, 0.3328, 0.6326], ["O", 0.5227, 0.3392, 0.7885], ["P", 0.0523, 0.1478, 0.8317], ["P", 0.6728, 0.5677, 0.6117], ["O", 0.2586, 0.4162, 0.4883], ["O", 0.9444, 0.0191, 0.8003], ["O", 0.4625, 0.2547, 0.6815], ["P", 0.8137, 0.2445, 0.3474], ["O", 0.6672, 0.6864, 0.3528], ["O", 0.2489, 0.3856, 0.6514], ["P", 0.9769, 0.8494, 0.2635], ["P", 0.4562, 0.1836, 0.7985], ["P", 0.1792, 0.3234, 0.5355], ["P", 0.3366, 0.1521, 0.7025], ["O", 0.2693, 0.6875, 0.8878], ["O", 0.832, 0.3195, 0.2986], ["O", 0.9488, 0.4578, 0.2274], ["O", 0.5257, 0.9565, 0.2686], ["O", 0.6782, 0.8707, 0.3034], ["P", 0.7228, 0.0338, 0.7196], ["O", 0.8179, 0.0058, 0.6954], ["P", 0.4066, 0.2883, 0.437], ["O", 0.0434, 0.2236, 0.5235], ["O", 0.5476, 0.5902, 0.8001], ["P", 0.4018, 0.521, 0.4724], ["O", 0.2096, 0.7696, 0.3038], ["P", 0.1458, 0.4254, 0.6261], ["O", 0.1237, 0.8041, 0.8693], ["O", 0.8598, 0.7928, 0.76], ["P", 0.6956, 0.8426, 0.3579], ["P", 0.9091, 0.2898, 0.8495], ["P", 0.8234, 0.7284, 0.3561], ["O", 0.515, 0.7355, 0.2399], ["O", 0.4863, 0.5835, 0.5195], ["O", 0.0121, 0.1094, 0.8861], ["O", 0.0179, 0.2901, 0.26], ["O", 0.193, 0.05, 0.5114], ["O", 0.7216, 0.6596, 0.4886], ["O", 0.8269, 0.3019, 0.8], ["O", 0.2289, 0.2026, 0.7066], ["O", 0.7179, 0.1702, 0.7072], ["O", 0.0035, 0.5966, 0.3811], ["O", 0.2046, 0.5791, 0.6391], ["O", 0.3988, 0.1586, 0.5726], ["O", 0.6113, 0.6534, 0.8875], ["P", 0.3963, 0.6108, 0.2667], ["P", 0.4424, 0.1904, 0.2948], ["O", 0.105, 0.5959, 0.7224], ["O", 0.6484, 0.5202, 0.7265], ["O", 0.4413, 0.9782, 0.5351], ["O", 0.8158, 0.1668, 0.8775], ["O", 0.2564, 0.6051, 0.2512], ["O", 0.6847, 0.6973, 0.5812], ["O", 0.4026, 0.141, 0.8468], ["O", 0.2607, 0.8049, 0.6696], ["O", 0.9083, 0.7406, 0.4052], ["P", 0.9089, 0.3152, 0.248], ["O", 0.2943, 0.7546, 0.4009], ["O", 0.943, 0.3506, 0.3796], ["O", 0.5754, 0.6929, 0.7103], ["O", 0.5194, 0.0706, 0.4258], ["O", 0.3766, 0.9367, 0.8903], ["O", 0.0097, 0.255, 0.819], ["O", 0.2759, 0.2192, 0.4141], ["P", 0.2422, 0.6637, 0.3032], ["O", 0.8892, 0.8912, 0.2403], ["O", 0.4869, 0.751, 0.8429], ["O", 0.3594, 0.6876, 0.7092], ["O", 0.5462, 0.5263, 0.6472], ["O", 0.909, 0.7484, 0.3082], ["P", 0.5472, 0.173, 0.3903], ["O", 0.7762, 0.5606, 0.3599], ["O", 0.3, 0.7848, 0.814], ["O", 0.7648, 0.5296, 0.8088], ["O", 0.2504, 0.6766, 0.4948], ["O", 0.5666, 0.3073, 0.2798], ["O", 0.4542, 0.1199, 0.343], ["O", 0.7876, 0.5721, 0.6343], ["O", 0.852, 0.8867, 0.361], ["O", 0.4, 0.4459, 0.7212], ["P", 0.0587, 0.4983, 0.3804], ["P", 0.6387, 0.6143, 0.5315], ["O", 0.9809, 0.4255, 0.8699], ["H", 0.9865, 0.7506, 0.1981], ["H", 0.7705, 0.1228, 0.2146], ["H", 0.7886, 0.9285, 0.2246], ["H", 0.8877, 0.4559, 0.2025], ["H", 0.6586, 0.7253, 0.9112], ["H", 0.9282, 0.1141, 0.8923], ["H", 0.3901, 0.0268, 0.8792], ["H", 0.9902, 0.8076, 0.8536]]}, "definitions": "The barrier for holes is the channel's valence edge less the insulator's, and that for electrons is the insulator's conduction edge less the channel's. By our own rule, the glass's valence edge passes over one filled level for every 20 anions, which in oxides usually puts it 0.2 to 0.7 eV under the highest, and with nitrogen can put it further. Its conduction edge passes over up to as many empty levels that are spread over fewer than ten atoms.", "run_times": ["r²SCAN and HSE06 on the channel in our DFT code, 2 runs (3 to 12 atoms): 10 to 58 s each on 16 vCPUs (AMD EPYC).", "melt, quench and vibrations of the glass with PET-MAD, 6 runs (112 atoms): 2,227 to 4,585 s each on 4 vCPUs (AMD EPYC).", "r²SCAN relaxation of the glass in our DFT code, 6 runs (112 atoms): 419 to 1,302 s each on 16 vCPUs (AMD EPYC, Intel Xeon).", "levels of the glass in our DFT code, once with HSE06 and twice with dielectric-dependent PBE0, 6 runs (112 atoms): 231 to 445 s each on 16 vCPUs (AMD EPYC, Intel Xeon).", "melt and quench of the film with PET-MAD, 16 runs (145 atoms): 1,246 to 2,628 s each on 4 vCPUs (AMD EPYC, Intel Xeon).", "relaxation of the sheet on the film with PET-MAD and D3, 16 runs (181 atoms): 330 to 642 s each on 4 vCPUs (AMD EPYC, Intel Xeon).", "r²SCAN+rVV10 relaxation of the stack in our DFT code, 16 runs (181 atoms): 85 to 397 s each on 16 vCPUs (AMD EPYC, Intel Xeon)."]}